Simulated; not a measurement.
{"formula": "SnSe5", "space_group": "C2/m", "property": "spin–orbit splittings at the band edges", "method": {"name": "r²SCAN with spin–orbit coupling", "program": "dft", "known_error": "In our tests on 11 semiconductors with no atom heavier than tellurium, r²SCAN's split-off energies were typically 5% under the measured ones (in Carrier and Wei, arXiv:cond-mat/0403409), while its gaps are usually too narrow, and its spin splittings have had only one test against measurement (Sakano et al., arXiv:1205.3005)."}, "notes": ["The bands, and so the gap, were made self-consistent with spin–orbit coupling, with no atom moved.", "The crystal has an inversion, which with time reversal keeps every level twofold, so no band's spins are split.", "Coordinates of k are in the reciprocal axes of the conventional cell."], "caution": "The crystal's structure or ground state is in some doubt; see the notes after the results.", "structure": {"cell": {"a": 12.601, "b": 3.793, "c": 6.462, "beta": 100.25}, "sites": [["Sn", "2a", 0, 0, 0], ["Se", "2d", 0, 0.5, 0.5], ["Se", "4i", 0.127, 0, 0.3845], ["Se", "4i", 0.372, 0, 0.1244]], "relaxed_in": "r²SCAN+rVV10", "starting_structure": "a calculated one from the Open Quantum Materials Database"}, "values": {"r²SCAN_gap_without_the_coupling_eV": 0.52, "r²SCAN_gap_with_the_coupling_eV": 0.51, "valence_top_at": "near k = (0.01, 0.18, 0.49)", "conduction_bottom_at": "near k = (0, 0.51, 0.5)", "valence_spin_splitting_meV": 0, "valence_spin_splitting_coefficient_α_eV_Å": 0, "conduction_spin_splitting_meV": 0, "conduction_spin_splitting_coefficient_α_eV_Å": 0}, "ground_state": {"method": "r²SCAN+rVV10", "program": "dft", "energy_above_hull_meV_per_atom": 102, "magnetic_order": "none"}, "notes_on_the_results": {"notes": ["Without the coupling, neither edge is a threefold level that lies clear of the other bands, so no split-off energy is given.", "The remaining notes are on the crystal's structure and ground state.", "The crystal's relaxation began in space group P-1 with 6 atoms in the primitive cell, and ended within 0.03 Å of the higher symmetry of space group C2/m.", "In r²SCAN+rVV10, a gap as narrow as this crystal's is often half the real one, or less."]}, "run_times": {"this_property": ["r²SCAN single point, 2 runs (6 atoms): 6 s (72 k-points) and 12 s (288 k-points) on 4 vCPUs (AMD EPYC).", "r²SCAN single point with band energies (6 atoms, 168 k-points, bands at 436 k-points): 13 s on 16 vCPUs (AMD EPYC).", "r²SCAN single point with band energies, 2 runs (6 atoms, 168 k-points): 10 s (bands at 82 k-points) and 12 s (bands at 15 k-points) on 4 vCPUs (AMD EPYC).", "r²SCAN+SOC single point with band energies (6 atoms, 96 k-points, with a search for the band edges over many further k-points): 13 s on 16 vCPUs (AMD EPYC).", "Together these used 9.6 vCPU-minutes."]}}